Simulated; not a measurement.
{"formula": "Mg2TeS", "space_group": "I-42d", "property": "lattice thermal conductivity", "of": {"temperature_K": 600}, "method": {"name": "the phonons' Boltzmann equation with three-phonon, four-phonon and isotope scattering, and wave-like tunnelling between branches, on forces from r²SCAN+rVV10", "program": "The DFT code, phono3py 4.13 and FourPhonon 1.3, with our own scripts for the force constants", "known_error": "In our tests near 300 K, some in PBEsol, crystals that were too anharmonic for this method or had imaginary modes came out at 0.3 to 4 times the measured value."}, "notes": ["Te and S are ordered here on sites with like surroundings, over which a real sample may mix them at random. The conductivity is the ordered model's. Scattering by disorder is left out, so the disordered alloy's may be several times lower, above all where it mixes unlike masses.", "Wavevectors q are in the reciprocal axes of the conventional cell.", "The values leave out spin–orbit coupling.", "The remaining notes are on the crystal's structure and ground state.", "The gap in r²SCAN+rVV10 is typically 20 to 30% too narrow, by our tests.", "With spin–orbit coupling a gap in r²SCAN+rVV10 is usually too narrow, so it needn't be nearer the real one than the gap without."], "caution": "Some of these results are doubtful; see the notes after them.", "structure": {"cell": {"a": 6.052, "c": 11.97}, "sites": [["Mg", "8d", 0.2935, 0.25, 0.125], ["Te", "4a", 0, 0, 0], ["S", "4b", 0, 0, 0.5]], "relaxed_in": "r²SCAN+rVV10", "starting_structure": "a calculated one from the Alexandria database"}, "values": {"conductivity_W_per_m_K": null}, "ground_state": {"method": "r²SCAN+rVV10", "program": "dft", "energy_above_hull_meV_per_atom": 55, "magnetic_order": "none"}, "notes_on_the_results": {"notes": ["The conductivity isn't settled, since in displacements as large as thermal motion's at 600 K the cubic forces are 30.2% of the harmonic ones, and we trust force constants of the lattice at rest only up to 30%. Its phonons' widths are on average 2.3% of their frequencies. The fitted force constants give no imaginary phonon.", "The solution itself came to 3.78 W/(m K), as a mean over directions. That and the figures below may be far off, and count as no values. In our tests, crystals that were too anharmonic mostly came out at 0.4 to 0.9 times their measured conductivities, but CuI at 4 times. The force constants were fitted to the forces in 140 randomly displaced supercells, with Born charges found by perturbation theory with r²SCAN.", "By direction, the solution came to 3.82 W/(m K) in the plane of a and b, and 3.72 along c.", "The heat capacity is 1.47 MJ/(m³ K). In displacements as large as classical thermal motion's, the cubic forces are 30% of the harmonic ones. The strongest bonds set that figure, which says little of a loosely held atom. Over all the modes, most of which carry little heat, the phonons' widths are on average 2.3% of their frequencies. Four-phonon collisions make 19% of the scattering of those that carry the heat.", "Half of the heat is carried by phonons below 36 cm⁻¹, and nine tenths below 106, in a spectrum that reaches 385. Half is carried by free paths of over 59 nm, in modes that hold 0.85% of the heat capacity. Half is carried by phonons that are faster than 2.3 km/s, and half by those that live longer than 24 ps. These medians follow whichever modes still carry the heat, so more scattering can raise them.", "By frequency, in steps of 20 cm⁻¹ from zero, the shares of the heat are 15, 41, 25, 7, 2, 2, 2 and 2%, with 4% above 160. By branch, counted from the lowest at each wavevector, the first 6 carry 30, 29, 21, 3, 3 and 3%, and the other 18 together 10%.", "These are the 8 modes with the largest shares of the heat on this mesh of 1,210 wavevectors, each with its number of equivalent wavevectors, its frequency, speed and lifetime, and their joint share: branch 1 at q = (1/11, 0, 0), ×4, 12 cm⁻¹, 2.5 km/s, 270 ps, 5.2%; branch 3 at q = (1/11, 0, 1/5), ×8, 35 cm⁻¹, 4.3 km/s, 43 ps, 4.5%; branch 3 at q = (1/11, 0, 0), ×4, 22 cm⁻¹, 4.3 km/s, 72 ps, 4.0%; branch 2 at q = (1/11, 0, 0), ×4, 14 cm⁻¹, 2.6 km/s, 160 ps, 3.3%; branch 3 at q = (1/11, 1/11, 0), ×4, 33 cm⁻¹, 4.5 km/s, 56 ps, 3.0%; branch 2 at q = (1/11, 0, 1/5), ×8, 23 cm⁻¹, 2.8 km/s, 54 ps, 2.4%; branch 3 at q = (0, 0, 1/5), ×2, 24 cm⁻¹, 4.2 km/s, 60 ps, 1.9%; branch 2 at q = (2/11, 1/11, 1/5), ×16, 28 cm⁻¹, 2.3 km/s, 40 ps, 1.7%. The modes nearest Γ also stand for the longer waves that the mesh misses, so their shares, and those of the lowest frequencies, depend on the mesh. The four-phonon rates are sampled at random, so the lifetime and share of a mode that is scattered mostly that way can be far off.", "It would be 25% higher without four-phonon scattering, 2% higher with one isotope of each element, and the same by relaxation times, which treat every collision as resisting the flow. Tunnelling between modes gives 4% of it, or 0.15 W/(m K), which is left out of the shares of the heat above. Our own correction for the longest sound waves, which phono3py's mesh samples poorly, gives 12% of the conductivity. In grains of 100 nm, whose walls scatter every phonon, it is 2.29 W/(m K), or 61% as much. Of the heat in those grains, tunnelling aside, half is carried below 47 cm⁻¹ and nine tenths below 140, and the lowest three branches carry 69%. Tunnelling isn't calculated again for the mean values without four-phonon scattering, with one isotope of each element and in grains, but is held at 0.15 W/(m K).", "By the fitted force constants, the lowest optical mode at Γ is 70 cm⁻¹, moving the atoms mostly perpendicular to c, with 77% of its kinetic energy on Te and 20% on Mg; and the lowest mode of the waves that double the cell, at q = (1/2, 1/2, 0), is 46 cm⁻¹, with 79% of its kinetic energy on Te and 17% on Mg.", "A separate calculation of its harmonic spectrum, by frozen waves, found no imaginary mode at its own wavevectors.", "The remaining notes are on the crystal's structure and ground state.", "Learned potentials relaxed some other structures of this formula and put them higher, and DFT didn't calculate them, so one may still be lower."]}, "run_times": {"this_property": ["Drawing of randomly displaced supercells: 1 s on 4 vCPUs (AMD EPYC).", "r²SCAN+rVV10 single point, 105 runs: from 8 s (24 atoms, 9 k-points) to 90 s (32 atoms, 12 k-points) on 4 vCPUs, summing to 50 min.", "r²SCAN+rVV10 single point, 38 runs: from 5 s (24 atoms, 12 k-points) to 53 s (40 atoms, 6 k-points) on 16 vCPUs, summing to 7.5 min.", "r²SCAN+rVV10 single point (40 atoms, 16 k-points): 3 s on one H100 GPU.", "r²SCAN DFPT permittivity and Born charges with their ground state (8 atoms, 75 k-points, further k-points of its own for the field's response): 27 s on 4 vCPUs (Intel Xeon 6975P-C).", "phono3py and FourPhonon, phonon Boltzmann transport with three-phonon scattering and randomly sampled four-phonon processes, after a fit of force constants to given forces (8 atoms, 1,210 three-phonon q-points): 2.9 min on 16 vCPUs (AMD EPYC).", "Together these used 6.1 vCPU-hours and 3 s of an H100."]}}